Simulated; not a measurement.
{"formula": "Ce3Ru2In3", "space_group": "C2/m", "property": "relaxed structure and formation energy", "method": {"name": "r²SCAN", "program": "dft", "known_error": "On alloys and other crystals with few anions or none in our tests, it missed measured formation enthalpies by 0.05 eV per atom and volumes by 1.5% on average."}, "notes": ["A learned potential took the relaxation's first steps, and DFT finished it. No distortion of lower symmetry was looked for, except any that an order of spins or orbitals brings, so the crystal may be unstable against one.", "The hull is built from a list of measured and predicted phases of these elements, in the same method. Most of those were relaxed by a learned potential and then loosely by DFT, which in a few left the potential's cell as it was.", "In our tests the cohesive energies of 22 transition metals missed by 0.4 eV per atom on average, and a compound carries its elements' errors in proportion.", "The states at the Fermi level are averaged over about 0.1 eV.", "A label such as Ce1 counts that element's sites, in the structure's order.", "The formation energy is relative to fcc Ce, hcp Ru and tetragonal In.", "Our list of phases has no other structure of this formula, so none was compared.", "r²SCAN leaves the 4f electron of trivalent Ce at the Fermi level, which can make an insulator a metal. A partly filled 4f shell has several states in r²SCAN, and a calculation can end in one that is up to 0.1 eV per atom above the lowest.", "r²SCAN can give a metal moments that are too large, or that the real one lacks, and can choose the wrong order.", "The moment on Ce is the spin alone, without the orbital moment, which opposes the spin and is usually larger."], "caution": "Some of these results are doubtful; see the notes after them.", "structure": {"cell": {"a": 16.544, "b": 4.868, "c": 4.923, "beta": 95.93}, "sites": [["Ce", "2a", 0, 0, 0], ["Ce", "4i", 0.1733, 0, 0.5638], ["Ru", "4i", 0.2098, 0, 0.138], ["In", "2d", 0, 0.5, 0.5], ["In", "4i", 0.3668, 0, 0.9695]], "relaxed_in": "r²SCAN", "before_relaxation": {"source": "a calculated one from the Materials Project", "space_group": "C2/m", "cell": {"a": 16.51, "b": 4.879, "c": 4.919, "beta": 96.44}, "sites": [["Ce", "2a", 0, 0, 0], ["Ce", "4i", 0.1734, 0, 0.5683], ["Ru", "4i", 0.2097, 0, 0.1339], ["In", "2d", 0, 0.5, 0.5], ["In", "4i", 0.3669, 0, 0.9648]]}}, "values": {"formation_energy_eV_per_atom": -0.616, "energy_above_hull_meV_per_atom": 1, "cohesive_energy_eV_per_atom": 4.58, "band_gap_eV": 0.0, "states_at_fermi_level_per_eV_per_atom": 0.68, "unenhanced_sommerfeld_coefficient_mJ_per_K2_per_mol_of_atoms": 1.59, "density_g_per_cm3": 8.14, "volume_Å3_per_atom": 24.65, "magnetic_order": "ferromagnetic", "kind_of_order_is_decided_in_this_method": false, "net_moment_μB_per_formula_unit": 1.21, "dimensions_of_bonding": 3, "is_polar": false, "nearest_neighbours_Å": {"Ce–Ru": 2.24, "Ru–In": 2.77, "In–In": 3.24, "Ce–In": 3.28}, "neighbours": {"Ce1": "8 In (4 at 3.28 and 4 at 3.46 Å), 2 Ru at 3.47 Å and 4 Ce (2 at 3.76 and 2 at 3.78 Å)", "Ce2": "4 Ru (1 at 2.24, 1 at 2.83 and 2 at 3.35 Å, the nearest two 152° apart), 7 In (2 at 3.46, 3 at 3.59 and 2 at 3.75 Å) and 4 Ce (2 at 3.62, 1 at 3.76 and 1 at 3.78 Å)", "Ru": "5 Ce (1 at 2.24, 1 at 2.83 and 3 at 3.35 to 3.47 Å), 3 In (2 at 2.77 and 1 at 2.81 Å) and 2 Ru at 3.15 Å", "In1": "4 In (2 at 3.24 and 2 at 3.35 Å) and 8 Ce (4 at 3.46 and 4 at 3.75 Å) [cuboctahedron]", "In2": "3 Ru (2 at 2.77 and 1 at 2.81 Å), 2 In at 3.24 and 3.35 Å and 7 Ce (2 at 3.28, 2 at 3.46 and 3 at 3.59 Å)"}, "lowest_mixture_of_other_formulas": [{"formula": "CeRuIn", "space_group": "C2/m", "share_of_atoms": 0.45, "formation_energy_eV_per_atom": -0.626, "structure_is_from": "Alexandria"}, {"formula": "Ce3Ru2In2", "space_group": "Pnma", "share_of_atoms": 0.35, "formation_energy_eV_per_atom": -0.615, "structure_is_from": "the Materials Project"}, {"formula": "Ce3In5", "space_group": "Cmcm", "share_of_atoms": 0.2, "formation_energy_eV_per_atom": -0.597, "structure_is_by_analogy": true}], "energy_above_that_mixture_meV_per_atom": 1}, "notes_on_the_results": {"notes": ["The relaxed crystal is itself among the listed phases, one from the Materials Project, and the Materials Project or the COD lists a sample in its space group.", "The magnetic order is undecided, since the lowest states are too close to rank with confidence."]}, "run_times": {"relaxation_and_ground_state": ["r²SCAN single point, 2 runs (8 atoms): 70 s (240 k-points, light settings) and 5.1 min (60 k-points, spin-polarised) on 4 vCPUs (AMD EPYC).", "r²SCAN single point, 11 runs (spin-polarised): from 2.6 min (8 atoms, 450 k-points) to 9.3 min (16 atoms, 128 k-points, light settings) on 16 vCPUs, summing to 54 min.", "r²SCAN relaxation, with its SCF unconverged, 2 runs (8 atoms, spin-polarised): 2.1 min (192 k-points) and 3.1 min (450 k-points) on 16 vCPUs (AMD EPYC).", "r²SCAN relaxation, 3 runs (8 atoms, spin-polarised): from 4.7 min (480 k-points, 4 steps) to 15 min (192 k-points, 10 steps) on 16 vCPUs (AMD EPYC), summing to 31 min.", "r²SCAN single point with band energies (8 atoms, 480 k-points, bands at 311 k-points, spin-polarised): 4.2 min on 16 vCPUs (AMD EPYC).", "Together these used 25 vCPU-hours."]}}